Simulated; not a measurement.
{"formula": "Fe(SO4)F", "space_group": "C2/c", "property": "electronic permittivity and Born charges", "method": {"name": "HSE06 perturbation theory, with the ions held, on the structure from r²SCAN+U (U = 2.5 eV on Fe), in its magnetic order", "program": "dft", "known_error": "In our tests of HSE06 on 15 magnetic insulators, beside four in which it gave no value or didn't finish, the electronic permittivity was typically 6% from the measured one, and no crystal's mean error was much over 10%, except in two compounds of Eu, whose values were 20 and 51% too high."}, "notes": ["The indices and the reflectance, at normal incidence, hold well below the gap and above the vibrations, and the polarisability is by Clausius and Mossotti's relation. A single permittivity is a mean over directions, and the single index and the reflectance follow from the mean electronic permittivity. The principal indices are listed lowest first, and the birefringence is their spread.", "Tensors have x along a and y in the plane of a and b, and a Born tensor is that of the atom at its site's listed position, with a row for each direction of the field. An element's sites are numbered in the structure's order.", "The structure's stability wasn't tested in HSE06.", "The remaining notes are on the crystal's structure and ground state.", "In our tests on oxides, the gap in r²SCAN with a U missed measured ones by 0.5 eV on average, and was about as often too wide as too narrow.", "r²SCAN+U can choose the wrong magnetic order, or give one to a crystal that really has none."], "values": {"electronic_permittivity": 3.14, "refractive_index": 1.77, "principal_refractive_indices": [1.734, 1.751, 1.83], "birefringence": 0.096, "reflectance_below_the_gap": 0.078, "electronic_polarisability_Å3_per_formula_unit": 8.25, "electronic_permittivity_tensor": [[3.26, 0, -0.15], [0, 3.07, 0], [-0.15, 0, 3.1]], "born_charges_e": [{"site": "Fe", "mean": 4.1, "tensor": [[4.35, 0.42, -0.14], [1.13, 3.72, -0.15], [-0.06, 0.71, 4.23]]}, {"site": "S", "mean": 4.58, "tensor": [[4.75, 0, -0.31], [0, 4.53, 0], [-0.43, 0, 4.46]]}, {"site": "O1", "mean": -1.89, "tensor": [[-2.7, -0.78, 1.02], [-0.88, -1.45, 0.45], [1.03, 0.38, -1.53]]}, {"site": "O2", "mean": -1.77, "tensor": [[-1.24, 0.57, -0.41], [0.58, -2.3, 0.9], [-0.4, 1.0, -1.78]]}, {"site": "F", "mean": -1.34, "tensor": [[-1.21, 0, -0.78], [0, -0.76, 0], [-0.77, 0, -2.06]]}]}, "structure": {"cell": {"a": 7.345, "b": 7.091, "c": 7.334, "beta": 119.65}, "sites": [["Fe", "4c", 0.25, 0.25, 0], ["S", "4e", 0, 0.1352, 0.25], ["O", "8f", 0.0976, 0.2592, 0.162], ["O", "8f", 0.1615, 0.0174, 0.4187], ["F", "4e", 0, 0.6665, 0.25]], "relaxed_in": "r²SCAN+U (U = 2.5 eV on Fe)", "starting_structure": "a calculated one from the Materials Project"}, "ground_state": {"method": "r²SCAN+U", "program": "dft", "energy_above_hull_meV_per_atom": 0, "magnetic_order": "antiferromagnetic"}, "run_times": {"this_property": ["HSE06 single point (28 atoms, 16 k-points, spin-polarised): 3.6 min on 16 vCPUs (AMD EPYC).", "HSE06 DFPT permittivity and Born charges with their ground state (28 atoms, 16 k-points, spin-polarised): 14 min on 32 vCPUs (AMD EPYC).", "Together these used 8.3 vCPU-hours."]}}